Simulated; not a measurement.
{"what": "the O 1s XPS line, atom by atom", "series": ["the O 1s line in this stack, by the atom's bonds and depth, with typical atoms of the commonest and the most unlike bondings", "the O 1s line of O in each bonding at an interface, from that of the amorphous Al₂SiO₅ there, by the stack"], "stack": "Al₂SiO₅ on GaN(0001)", "model": "The clean cell has 275 atoms and is 11.5 × 11.5 Å in the plane. It repeats 13 Å of GaN and 11 Å of amorphous Al₂SiO₅, with no vacuum. The cell is a periodic stack of 13 Å of GaN(0001), at its own r²SCAN lattice in the plane, and 11 Å of amorphous Al₂SiO₅, of about 2.8 g/cm³. The channel's two faces have 14 Ga–O, 7 N–Al, 5 N–Si, 3 N–H and 1 Ga–H bonds. The film has just enough oxygen to close every shell. The learned potentials NEP89 and PET-MAD melted the film and cooled it over about 110 ps, with restraints that kept the faces' chosen bonds, the layers and a small dipole, and kept it from crystallising. It was chosen from several such quenches for a clean gap and a weak field in the channel, in r²SCAN. r²SCAN made and undid 12 defects in it, to let it settle, and relaxed its atoms and its period. A real interface has many local structures, and this is only one model.", "method": "XPS binding energies by ΔSCF in VASP 6.6.1, with plane waves to 420 eV and PAW potentials, in the screened hybrid HSE06, the meta-GGA r²SCAN and the GGA PBEsol, each self-consistent. A binding energy is the total energy with one core electron taken from one atom, less the ground state's, with the atoms held. The valence electrons relax about the hole. The hole is spherical and has no spin, and the other core electrons are frozen, so there are no multiplets, spin–orbit splittings, satellites or widths. The structures were relaxed beforehand in our DFT code's HSE06. The runs have the one k-point (¼, ¼, ¼). The electron leaves the cell, and the hole's periodic images are removed by this study's own solution of Komsa and Pasquarello's model, with the layers' calculated optical permittivities. That leaves a lone hole at its nearest interface, with the thick layer on each side going on for ever, and with any layer of under 8.5 Å between them as it is. No layer has free carriers. The PAW files are Al_GW, Ga_d, H, N, O and Si_GW. VASP's warning from BRMIX comes once, as a charged cell's run starts from neutral atoms' densities, and is harmless there. Where mixing didn't settle, a run went on by direct minimisation, and any error from FEXCP is that first try's.", "known_errors": "Against measurements, this study's HSE06 values (r²SCAN's at metals) were off on average by 0.32 eV (28.4%) in 55 shifts of atoms at interfaces or defects (with the right sign in 50 of the 51 of 0.3 eV or more), 0.33 eV (12.1%) in 16 shifts between layers (with the right sign in 16 of the 16 of 0.3 eV or more) and 0.42 eV (42% of a typical shift of 1 eV) in 38 lines counted from another element's or from a metal's Fermi level. Our marks are 25% with nine right signs in ten for each of the first two groups, and 0.5 eV for the third. By those, the first misses. Without GeO₂'s values, whose miss led us to change Ge's PAW file, the first group was 0.29 eV (26.6%) off, and the first misses. 49 more measured values have no calculated one. A measured peak's assignment to a bonding is itself often inferred, and some were measured on another shell, as Ga's and Ge's 3d. Of the shifts in the first two groups, O's 12 were 0.50 eV (32.1%) off. As a test of the frozen core, HSE06's shifts between gas molecules were set against all-electron ΔSCF in PySCF: O 1s was, on average over 15 shifts, 0.02 eV (1%) off. In r²SCAN, a cell of twice the area moved six shifts in three clean stacks by up to 0.04 eV (4% of a shift of 1 eV), and a 4 × 4 mesh of k-points by up to 0.01. A shift between two layers includes this model's interface dipole. Its error can only be judged from the band offsets, which have the functional's own error too.", "conventions": "A shift is positive where the binding energy is higher, and counts from a layer's mean line in the clean stack: O 1s from that of the amorphous Al₂SiO₅. A mean line is that of the layer's regular inner atoms, with their mean initial state and the mean screening of up to three of them. A shift's initial-state part is that of the core's Kohn–Sham level in the ground state, and its final-state part is the rest, which comes from how the hole is screened. Each binding energy is calculated as a difference from the same line in a gas, and put on an absolute scale by the measured O 1s at 539.9 eV in H₂O (as given in Huang, J. Chem. Theory Comput., 20, 7990, 2024). A shift uses no measured value. The valence edge of GaN is its bulk's, at the layer's middle in the clean stack, in each functional's own bands, and a crystal's includes spin–orbit coupling. Its distance from this cell's last filled level is our DFT code's, with r²SCAN's for PBEsol. A measurement from the Fermi level is higher by that level's height over the edge. An IAO charge is an atom's charge in our DFT code's intrinsic atomic orbitals, in HSE06, without the hole. Atoms keep their numbers in the clean stack. A depth counts from the plane that divides two layers, which an interface's own atoms can lie on either side of. Interface 1 is the Ga face, (0001), of GaN under Al₂SiO₅. Interface 2 is the N face, (000-1), of GaN under Al₂SiO₅.", "mean_lines": [{"line": "O 1s", "layer": "amorphous Al₂SiO₅", "inner_atoms": 35, "of_which_a_hole_counts_in_the_mean": 3, "shift_eV": "the zero", "O 1s binding energy from the valence edge of GaN, eV": {"HSE06": 529.59, "r²SCAN": 530.21, "PBEsol": 530.48}, "standard_deviation_of_their_initial_state_shifts_in_PBEsol_eV": 0.71, "slope_of_the_layer's_initial_state_shifts_along_z_in_PBEsol_eV_per_nm": 0.09, "part of the line that is screening by the other layers, in the continuum model, eV": -0.1}], "atoms_with_a_hole": [{"atom": "O155", "place": "0.9 Å into the amorphous Al₂SiO₅ from interface 1", "bonds_angstrom": {"Al192": 1.822, "Al189": 1.83, "Ga140": 1.895}, "bond_angles_degrees": [114, 117, 126], "iao_charge": -0.84, "O 1s shift, eV": {"HSE06": -0.43, "r²SCAN": -0.45, "PBEsol": -0.45}, "parts_of_PBEsol's_shift_eV": {"initial_state": 0.19, "final_state": -0.64}}, {"atom": "O158", "place": "1.0 Å into the amorphous Al₂SiO₅ from interface 1", "bonds_angstrom": {"Si258": 1.594, "Ga143": 1.839}, "bond_angles_degrees": [145], "iao_charge": -0.85, "O 1s shift, eV": {"HSE06": -1.19, "r²SCAN": -1.19, "PBEsol": -1.17}, "parts_of_PBEsol's_shift_eV": {"initial_state": -0.61, "final_state": -0.56}}, {"atom": "O157", "place": "1.0 Å into the amorphous Al₂SiO₅ from interface 1", "bonds_angstrom": {"Al235": 1.724, "Ga142": 1.834}, "bond_angles_degrees": [127], "iao_charge": -0.88, "O 1s shift, eV": {"HSE06": -1.84, "r²SCAN": -1.84, "PBEsol": -1.77}, "parts_of_PBEsol's_shift_eV": {"initial_state": -0.87, "final_state": -0.9}}, {"atom": "O247", "place": "2.7 Å into the amorphous Al₂SiO₅ from interface 1", "bonds_angstrom": {"Al170": 1.763, "Al265": 1.803, "Al212": 1.953}, "bond_angles_degrees": [86, 114, 144], "iao_charge": -0.92, "O 1s shift, eV": {"HSE06": -1.13, "r²SCAN": -1.13, "PBEsol": -1.08}, "parts_of_PBEsol's_shift_eV": {"initial_state": -0.81, "final_state": -0.27}}, {"atom": "O182", "place": "3.3 Å into the amorphous Al₂SiO₅ from interface 1", "bonds_angstrom": {"Al232": 1.672, "Al195": 1.682}, "bond_angles_degrees": [150], "iao_charge": -0.93, "O 1s shift, eV": {"HSE06": -1.64, "r²SCAN": -1.61, "PBEsol": -1.57}, "parts_of_PBEsol's_shift_eV": {"initial_state": -1.3, "final_state": -0.27}}, {"atom": "O225", "place": "5.3 Å into the amorphous Al₂SiO₅ from interface 2", "bonds_angstrom": {"Si199": 1.588, "Al208": 1.735}, "bond_angles_degrees": [117], "iao_charge": -0.93, "O 1s shift, eV": {"HSE06": -0.94, "r²SCAN": -0.94, "PBEsol": -0.91}, "parts_of_PBEsol's_shift_eV": {"initial_state": -0.93, "final_state": 0.02}}, {"atom": "O218", "place": "5.2 Å into the amorphous Al₂SiO₅ from interface 2", "bonds_angstrom": {"Al246": 1.778, "Al178": 1.797, "Al176": 1.806}, "bond_angles_degrees": [99, 121, 129], "iao_charge": -0.92, "O 1s shift, eV": {"HSE06": -0.09, "r²SCAN": -0.1, "PBEsol": -0.07}, "parts_of_PBEsol's_shift_eV": {"initial_state": -0.08, "final_state": 0.01}}, {"atom": "O266", "place": "5.0 Å into the amorphous Al₂SiO₅ from interface 2", "bonds_angstrom": {"Si199": 1.675, "Al174": 1.808, "Al230": 1.882}, "bond_angles_degrees": [115, 117, 122], "iao_charge": -0.87, "O 1s shift, eV": {"HSE06": 0.62, "r²SCAN": 0.61, "PBEsol": 0.59}, "parts_of_PBEsol's_shift_eV": {"initial_state": 0.61, "final_state": -0.02}}, {"atom": "O250", "place": "4.7 Å into the amorphous Al₂SiO₅ from interface 2", "bonds_angstrom": {"Al232": 1.887, "Al261": 1.905, "Al253": 1.932, "Al174": 2.01}, "iao_charge": -0.87, "O 1s shift, eV": {"HSE06": 1.43, "r²SCAN": 1.4, "PBEsol": 1.34}, "parts_of_PBEsol's_shift_eV": {"initial_state": 1.63, "final_state": -0.29}}, {"atom": "O190", "place": "3.0 Å into the amorphous Al₂SiO₅ from interface 2", "bonds_angstrom": {"Si209": 1.667, "Al208": 1.79, "Al177": 2.002}, "bond_angles_degrees": [110, 119, 129], "iao_charge": -0.88, "O 1s shift, eV": {"HSE06": 0.05, "r²SCAN": 0.06, "PBEsol": 0.05}, "parts_of_PBEsol's_shift_eV": {"initial_state": 0.14, "final_state": -0.09}}, {"atom": "O210", "place": "1.3 Å into the amorphous Al₂SiO₅ from interface 2", "bonds_angstrom": {"Si269": 1.642, "Al229": 1.751, "Al231": 1.939}, "bond_angles_degrees": [98, 107, 144], "iao_charge": -0.9, "O 1s shift, eV": {"HSE06": 0.13, "r²SCAN": 0.11, "PBEsol": 0.12}, "parts_of_PBEsol's_shift_eV": {"initial_state": 0.28, "final_state": -0.16}}, {"atom": "O237", "place": "1.3 Å into the amorphous Al₂SiO₅ from interface 2", "bonds_angstrom": {"Al194": 1.74, "Al229": 1.816, "Al231": 1.937}, "bond_angles_degrees": [96, 124, 125], "iao_charge": -0.9, "O 1s shift, eV": {"HSE06": -0.09, "r²SCAN": -0.11, "PBEsol": -0.11}, "parts_of_PBEsol's_shift_eV": {"initial_state": 0.25, "final_state": -0.36}}, {"atom": "O257", "place": "1.2 Å into the amorphous Al₂SiO₅ from interface 2", "bonds_angstrom": {"Si275": 1.663, "Al229": 1.708}, "bond_angles_degrees": [145], "iao_charge": -0.92, "O 1s shift, eV": {"HSE06": -0.81, "r²SCAN": -0.81, "PBEsol": -0.8}, "parts_of_PBEsol's_shift_eV": {"initial_state": -0.36, "final_state": -0.44}}, {"atom": "O268", "place": "1.1 Å into the amorphous Al₂SiO₅ from interface 2", "bonds_angstrom": {"Si262": 1.623, "Si221": 1.636}, "bond_angles_degrees": [145], "iao_charge": -0.9, "O 1s shift, eV": {"HSE06": 0.0, "r²SCAN": 0.0, "PBEsol": 0.0}, "parts_of_PBEsol's_shift_eV": {"initial_state": 0.17, "final_state": -0.17}}], "agreement_of_the_functionals_on_those_shifts": {"margin": 0.1, "all methods": {"on_each_atom's_sign": {"agree": 10, "disagree": 0, "too_close_to_tell": 4}, "on_each_pair's_order": {"agree": 85, "disagree": 0, "too_close_to_tell": 6}}, "r²SCAN against HSE06": {"on_each_atom's_sign": {"agree": 10, "disagree": 0, "too_close_to_tell": 4}, "on_each_pair's_order": {"agree": 85, "disagree": 0, "too_close_to_tell": 6}, "mean_difference": -0.005, "mean_absolute_difference_as_percent_of_the_mean_size": 1.4, "mean_absolute_difference_in_changes_between_atoms_as_percent_of_their_mean_size": 1.6}, "PBEsol against HSE06": {"on_each_atom's_sign": {"agree": 10, "disagree": 0, "too_close_to_tell": 4}, "on_each_pair's_order": {"agree": 85, "disagree": 0, "too_close_to_tell": 6}, "mean_difference": 0.00714, "mean_absolute_difference_as_percent_of_the_mean_size": 4.2, "mean_absolute_difference_in_changes_between_atoms_as_percent_of_their_mean_size": 4.6}}, "PBEsol's initial-state shifts of all the O atoms, with no hole": [{"layer": "amorphous Al₂SiO₅", "bonded_to": "two Al", "atoms": 2, "mean_eV": -1.31, "range_eV": [-1.33, -1.3]}, {"layer": "amorphous Al₂SiO₅", "bonded_to": "three Al", "atoms": 9, "mean_eV": -0.14, "range_eV": [-0.81, 1.13]}, {"layer": "amorphous Al₂SiO₅", "bonded_to": "four Al", "atoms": 1, "mean_eV": 1.63}, {"layer": "amorphous Al₂SiO₅", "bonded_to": "two Al and one Ga", "atoms": 9, "mean_eV": 0.19, "range_eV": [-0.36, 0.49]}, {"layer": "amorphous Al₂SiO₅", "bonded_to": "two Al and one Si", "atoms": 24, "mean_eV": 0.42, "range_eV": [-0.31, 0.97]}, {"layer": "amorphous Al₂SiO₅", "bonded_to": "one Al and one Ga", "atoms": 1, "mean_eV": -0.87}, {"layer": "amorphous Al₂SiO₅", "bonded_to": "one Al, one Ga and one Si", "atoms": 2, "mean_eV": 0.34, "range_eV": [0.1, 0.57]}, {"layer": "amorphous Al₂SiO₅", "bonded_to": "one Al and one Si", "atoms": 23, "mean_eV": -0.6, "range_eV": [-1.27, 0.14]}, {"layer": "amorphous Al₂SiO₅", "bonded_to": "two Si and one Al", "atoms": 1, "mean_eV": 0.02}, {"layer": "amorphous Al₂SiO₅", "bonded_to": "one Ga and one Si", "atoms": 2, "mean_eV": -0.83, "range_eV": [-1.05, -0.61]}, {"layer": "amorphous Al₂SiO₅", "bonded_to": "two Si", "atoms": 2, "mean_eV": 0.12, "range_eV": [0.07, 0.17]}], "median minutes for one hole on 32 CPUs, with each functional starting from the last one's orbitals": {"PBEsol": 6.4, "r²SCAN": 5.9, "HSE06": 46.8}, "run_times": ["single points of the ground state in VASP, in PBEsol, then r²SCAN, then HSE06 (275 atoms): 3,941 s on 32 vCPUs (AMD EPYC).", "single points with a core hole in VASP, in PBEsol, then r²SCAN, then HSE06, 14 runs (275 atoms): 2,451 to 4,992 s each on 32 vCPUs (AMD EPYC, Intel Xeon)."]}